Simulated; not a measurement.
{"formula": "Ba12SrAu6", "space_group": "Im-3", "property": "Mössbauer parameters", "of": {"nucleus": "197Au"}, "method": {"name": "r²SCAN", "program": "dft", "known_error": "Those of linear gold(I) were 11 to 38% too small, and those of square-planar gold(III) up to 1.9 mm/s off, most of all where the measured one is near zero. These runs use the DFT code's usual PAW data, as the ground state did."}, "notes": ["The hyperfine field rests on the calculated magnetic order, leaves out its orbital and dipolar parts, which can be as large, and isn't given as a value. It has hardly been tested at this nucleus, and may be several times off.", "Spin–orbit coupling is left out, which can move the gradients at and beside Au. In our tests it moved some heavy elements' by next to nothing, and Bi's in Bi₂Se₃ by over half.", "The gradients are those of the magnetic state, whose order, uneven filling of the orbitals or slight distortion can give a site a gradient or an asymmetry that the structure's symmetry forbids.", "The line was fitted to shifts from −1.47 to +2.45 mm/s, so one outside that range may be further off.", "The remaining notes are on the crystal's structure and ground state.", "r²SCAN can give a metal moments that are too large, or that the real one lacks, and can choose the wrong order."], "values": {"sites": {"Au": {"isomer_shift_mm_per_s": null, "quadrupole_splitting_mm_per_s": 2.22, "Vzz_1e21_V_per_m2": 20.9, "asymmetry": 0.14, "Vzz_axis": "along ⟨100⟩", "contact_hyperfine_field_T": null}}}, "structure": {"cell": {"a": 12.12}, "sites": [["Ba", "24g", 0, 0.1775, 0.3225], ["Sr", "2a", 0, 0, 0], ["Au", "12e", 0.1222, 0, 0.5]], "relaxed_in": "r²SCAN", "starting_structure": "a calculated one from the Alexandria database"}, "ground_state": {"method": "r²SCAN", "program": "dft", "energy_above_hull_meV_per_atom": 32, "magnetic_order": "ferromagnetic", "kind_of_order_is_decided_in_this_method": false}, "notes_on_the_results": {"notes": ["The parameters are for atoms at rest. Velocities are for the γ ray of 77.3 keV. The splitting has the sign of eQVzz, for the ground level's tabulated quadrupole moment Q of +547 mb (Stone, IAEA, INDC(NDS)-0833, 2021).", "At Au the isomer shift comes out as +7.31 mm/s.", "At Au the calculation gives a contact hyperfine field of +32.3 T, counted as positive along the crystal's net spin moment.", "The isomer shift is against a source in Pt, from the density at the nucleus by a straight line that is fitted to the measured shifts of 12 sites. It misses those by nearly a fifth of their range, so the shift isn't given as a value."]}, "run_times": {"this_property": ["r²SCAN single point with electric field gradients (19 atoms, 6×6×6 k-mesh, spin-polarised): 3.5 min on 16 vCPUs (Intel Xeon).", "r²SCAN single point with electric field gradients on a coarser k-mesh as a check (19 atoms, 5×5×5 k-mesh, spin-polarised): 9.6 min on 4 vCPUs (Intel Xeon).", "Together these used 94 vCPU-minutes."]}}